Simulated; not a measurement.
{"material": "amorphous In₅₇Hf₂₄Zn₁₂Ga₇ oxide", "family": "amorphous oxide semiconductors", "design": {"base": "In", "second": "Zn", "second_percent": 12, "third": "Ga", "third_percent": 7, "fourth": "Hf", "fourth_percent": 24}, "nominal_atomic_percent": {"Ga": 2.73, "Hf": 9.38, "In": 22.27, "O": 60.94, "Zn": 4.69}, "method": "One cell of this glass, which learned potentials quenched from the melt and DFT then relaxed. One cell's values scatter about the glass's. Springs kept the hot anions from pairing. So fast a quench leaves more disorder than a real glass has, and the composition may really crystallise or unmix. VASP then calculated the cells in r²SCAN+rVV10 at one k-point, without spin. A cell counts as relaxed if no force is over 0.15 eV/Å. A learned potential proposes how the ions follow a strain or a field, and directions in which it slides are pinned. That can leave one cell's modulus a fifth too high. The moduli are Voigt's averages, an upper bound. Neighbours are counted within 1.32 times the cation's usual distance to its three nearest anions, and their means are over the cations. The mean bond length averages each kind of bond's median. The formation energy is from the elements' crystals and molecules, whose runs had their own cutoff and k-meshes, with no correction. The electrons' responses are plain r²SCAN's. ε∞ is from our DFT code, by perturbation theory on a 3×3×3 mesh, with the cells as VASP had relaxed them. The ions' part of κ is VASP's, with Born charges from a finite field at one k-point. The spectrum is VASP's, of independent electrons on a 3×3×3 mesh, with the empty bands raised by HSE06's shift. Tauc's line is fitted where α is 30,000 to 200,000 per cm, and no gap is given where it ends well below the cells' lowest transitions. The index is at 633 nm, from our DFT code's ε∞, with that spectrum's dispersion.", "check_against_measurements": {"summary": "Against measurements on dense films and bulk glasses of oxides and oxynitrides, this method's mean error, and its root-mean-square error in a change, were: density 1% low and 5% (45 cases); Young's modulus 18% low and 21% (29 cases); index 1% high and 3% (34 cases); dielectric constant κ 3% low and 37% (76 cases); Tauc gap 13% low and 23% (31 cases, and 1 with no value). Over amorphous materials of all sorts, they were 1% high and 2% for 50 bond lengths, and 1% high and 13% for 53 coordination numbers. No formation energy or thermal conductivity was compared. Those cases had ε∞ from VASP's finite field at one k-point, so the index and κ with our DFT code's ε∞ haven't been compared with measurements.", "properties": {"density": {"bar": "met", "least_change_taken_as_resolved": "12%"}, "Young's modulus": {"bar": "missed, with an error in a change of 21% (23% among films), against a bar of 11% and 64% for predicting no change", "least_change_taken_as_resolved": "26%"}, "refractive index": {"bar": "missed, with an error in a change of 4.1% among films, against a bar of 3.5% and 19% for predicting no change", "least_change_taken_as_resolved": "7%"}, "dielectric constant κ": {"bar": "missed, with an error in a change of 37% (45% among films), against a bar of 15% and 90% for predicting no change", "least_change_taken_as_resolved": "57%"}, "mean bond length": {"bar": "missed, with an error in a change of 2.7% among films, against a bar of 2% and 22% for predicting no change", "least_change_taken_as_resolved": "4%"}, "mean coordination number": {"bar": "missed, with an error in a change of 13% (15% among films), against a bar of 10% and 69% for predicting no change", "least_change_taken_as_resolved": "17%"}}}, "atoms_in_the_cell": {"Ga": 3, "Hf": 10, "In": 23, "O": 63, "Zn": 4}, "density_g_per_cm3": 7.68, "youngs_modulus_gpa": 126.171, "mean_coordination": 5.85, "mean_bond_length_angstrom": 2.133, "formation_energy_ev_per_atom": -2.338, "static_dielectric_constant": 17.247, "refractive_index": 2.147, "bulk_modulus_gpa": 129.137, "shear_modulus_gpa": 47.179, "electronic_dielectric_constant": 4.429, "hse06_gap_between_levels_at_gamma_ev": 2.808, "failures": [], "structure_from_the_learned_potential": {"cubic_cell_side_angstrom": 10.867, "positions_angstrom": {"Ga": [[6.044, 5.33, 1.166], [7.439, 3.651, 8.218], [6.454, 3.845, 4.24]], "Hf": [[6.814, 1.085, 5.407], [4.688, 3.306, 6.903], [6.554, 0.201, 1.786], [9.463, 3.872, 5.444], [4.782, 6.102, 8.949], [10.077, 0.276, 6.856], [7.253, 6.55, 5.455], [0.818, 9.461, 2.109], [8.76, 8.219, 7.822], [1.66, 9.131, 6.792]], "In": [[3.346, 6.562, 1.218], [3.069, 8.866, 9.751], [5.042, 8.861, 6.907], [4.84, 2.781, 10.528], [3.522, 3.605, 2.758], [2.8, 0.497, 4.876], [0.428, 7.304, 10.36], [8.496, 6.05, 10.174], [3.236, 0.634, 1.542], [6.494, 0.679, 8.644], [10.423, 7.461, 5.003], [0.593, 0.484, 10.337], [10.209, 1.486, 2.79], [9.417, 5.04, 2.416], [8.492, 2.725, 0.283], [1.706, 5.977, 7.74], [2.617, 1.069, 8.322], [6.214, 8.41, 0.13], [10.677, 3.563, 8.449], [3.92, 6.239, 5.231], [8.732, 10.107, 10.489], [1.307, 3.77, 0.31], [4.388, 8.775, 3.422]], "O": [[5.57, 7.667, 4.83], [8.664, 10.324, 8.185], [3.356, 4.656, 7.686], [6.465, 6.254, 10.204], [2.99, 2.675, 0.792], [8.147, 4.564, 6.765], [6.632, 10.639, 10.492], [1.541, 7.229, 5.906], [7.927, 2.657, 4.614], [0.893, 0.692, 1.546], [3.256, 9.937, 7.845], [7.788, 4.661, 1.086], [7.974, 5.095, 4.073], [4.013, 7.042, 7.192], [3.52, 9.46, 5.373], [5.473, 4.322, 2.729], [0.765, 10.807, 8.263], [6.861, 2.491, 9.838], [1.466, 7.995, 8.568], [3.167, 6.617, 9.979], [4.479, 1.941, 8.626], [2.865, 2.085, 6.421], [2.732, 10.851, 10.407], [5.227, 1.597, 1.37], [5.395, 7.045, 1.611], [2.752, 4.566, 4.565], [7.778, 9.28, 1.49], [6.898, 7.718, 7.158], [0.985, 10.755, 5.702], [0.442, 4.488, 6.688], [1.221, 2.394, 9.468], [0.252, 7.784, 3.073], [2.921, 1.766, 3.344], [4.908, 9.724, 1.62], [8.375, 7.846, 4.056], [10.367, 8.982, 6.657], [8.888, 4.068, 9.412], [4.612, 4.764, 0.102], [8.627, 0.141, 5.477], [1.96, 8.16, 0.772], [10.029, 10.233, 3.062], [5.272, 2.459, 5.024], [10.81, 2.586, 4.435], [9.054, 6.801, 6.324], [5.767, 4.435, 8.294], [0.826, 5.166, 9.67], [3.18, 7.02, 3.368], [9.889, 6.878, 8.843], [5.983, 10.681, 6.819], [9.515, 1.155, 10.217], [5.032, 8.348, 9.266], [10.658, 9.362, 0.192], [2.562, 9.989, 2.954], [2.047, 5.028, 1.85], [6.47, 10.716, 3.791], [10.319, 3.372, 1.404], [8.039, 8.261, 9.812], [6.714, 2.243, 7.19], [10.554, 5.335, 4.155], [9.739, 6.6, 0.974], [9.799, 2.284, 7.005], [8.222, 1.397, 1.91], [5.659, 4.988, 5.603]], "Zn": [[8.348, 9.785, 4.015], [9.076, 8.018, 2.194], [1.481, 5.931, 3.551], [1.547, 3.298, 5.449]]}}, "structure_relaxed_by_dft": {"cubic_cell_side_angstrom": 10.848, "positions_angstrom": {"Ga": [[6.035, 5.334, 1.165], [7.435, 3.644, 8.201], [6.447, 3.835, 4.225]], "Hf": [[6.797, 1.077, 5.379], [4.677, 3.303, 6.878], [6.543, 0.206, 1.774], [9.458, 3.885, 5.439], [4.778, 6.097, 8.919], [10.071, 0.286, 6.828], [7.236, 6.527, 5.446], [0.841, 9.435, 2.107], [8.731, 8.205, 7.806], [1.665, 9.113, 6.773]], "In": [[3.333, 6.529, 1.204], [3.066, 8.86, 9.736], [5.029, 8.847, 6.891], [4.835, 2.788, 10.504], [3.524, 3.591, 2.765], [2.821, 0.495, 4.869], [0.426, 7.292, 10.338], [8.479, 6.039, 10.161], [3.238, 0.632, 1.536], [6.498, 0.681, 8.624], [10.408, 7.458, 4.981], [0.593, 0.479, 10.323], [10.194, 1.468, 2.809], [9.416, 5.04, 2.415], [8.479, 2.724, 0.294], [1.703, 5.966, 7.726], [2.623, 1.071, 8.316], [6.191, 8.405, 0.13], [10.664, 3.561, 8.446], [3.896, 6.234, 5.224], [8.717, 10.088, 10.473], [1.306, 3.75, 0.325], [4.401, 8.745, 3.398]], "O": [[5.56, 7.654, 4.832], [8.641, 10.314, 8.16], [3.358, 4.649, 7.684], [6.447, 6.246, 10.19], [2.992, 2.668, 0.792], [8.12, 4.578, 6.745], [6.61, 10.627, 10.479], [1.541, 7.213, 5.883], [7.92, 2.648, 4.602], [0.893, 0.682, 1.552], [3.252, 9.927, 7.829], [7.782, 4.656, 1.093], [7.973, 5.086, 4.068], [3.981, 7.037, 7.181], [3.504, 9.421, 5.364], [5.46, 4.334, 2.723], [0.758, 10.79, 8.243], [6.858, 2.485, 9.823], [1.455, 7.991, 8.549], [3.155, 6.608, 9.948], [4.486, 1.934, 8.606], [2.877, 2.082, 6.414], [2.729, 10.842, 10.386], [5.228, 1.623, 1.387], [5.383, 7.055, 1.622], [2.766, 4.546, 4.57], [7.75, 9.272, 1.493], [6.863, 7.658, 7.175], [0.992, 10.74, 5.68], [0.444, 4.48, 6.68], [1.225, 2.39, 9.457], [0.261, 7.754, 3.053], [2.885, 1.762, 3.334], [4.88, 9.721, 1.59], [8.346, 7.819, 4.033], [10.351, 8.973, 6.641], [8.88, 4.065, 9.406], [4.583, 4.772, 0.104], [8.622, 0.157, 5.443], [1.969, 8.157, 0.771], [10.012, 10.186, 3.058], [5.245, 2.441, 4.989], [10.788, 2.572, 4.458], [9.036, 6.807, 6.302], [5.753, 4.42, 8.289], [0.824, 5.157, 9.669], [3.185, 6.997, 3.348], [9.865, 6.86, 8.815], [5.983, 10.657, 6.794], [9.496, 1.153, 10.21], [5.025, 8.331, 9.239], [10.638, 9.339, 0.197], [2.572, 9.966, 2.962], [2.028, 5.01, 1.856], [6.417, 10.674, 3.779], [10.302, 3.354, 1.423], [8.023, 8.248, 9.794], [6.696, 2.24, 7.152], [10.54, 5.324, 4.165], [9.728, 6.592, 0.97], [9.763, 2.291, 7.013], [8.205, 1.387, 1.921], [5.637, 4.971, 5.596]], "Zn": [[8.315, 9.754, 4.007], [9.07, 8.025, 2.182], [1.482, 5.922, 3.548], [1.55, 3.282, 5.445]]}}, "run_times": ["r²SCAN response to a field in our DFT code, 4 runs (100 to 103 atoms): 34 to 38 s each on one H100."]}